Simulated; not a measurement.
{"molecule": "Rh(OH)2", "what": "The cross section and rate for the ionisation of dihydroxorhodium by electrons, with its polarisability, in the gas", "formula": "H2O2Rh", "ligands": {"OH": "hydroxo"}, "about": "Each species is calculated as one molecule in vacuum, in its lowest form found. Molecules are chosen to fill series, and some have never been made.", "series": ["The ions of M(OH)2, in the gas", "The ions of Rh(OH)X, in the gas", "The ions of RhX2, in the gas", "The ions of RhF₂₋ₙ(OH)ₙ, in the gas", "The ions of RhCl₂₋ₙ(OH)ₙ, in the gas", "The ions of Rh(OH)ₙ, in the gas"], "method": {"structure": "The lowest form found of the neutral, a quartet, from starts that the learned potential OrbMol-v2 proposed. It was relaxed in ωB97X-D3(BJ), in PySCF.", "cross_section": "The binary-encounter-Bethe (BEB) model of Kim and Rudd (Phys. Rev. A 50, 3954), a formula with no fitted constant, on the binding and kinetic energies of Hartree–Fock orbitals from PySCF 2.15.1. Those are in def2-TZVP. The level with the largest share (86%) of the orbital that ωB97X-D3(BJ)'s ion lacks is moved to ωB97M-V's vertical ionisation energy, as is any that lies above that, and the others keep Hartree–Fock's energies, which are often too deep. The rates depend strongly on those levels, so they're rougher than the peak. It's the total over all the ions that a collision gives, but leaves out excitation followed by autoionisation. Orbitals of like energies are listed together. Atoms beyond Ne have that basis uncontracted, and SBKJC core potentials, after Huo and Kim (Chem. Phys. Lett. 319, 576). Ionisation from those cores is left out.", "on_G₀W₀'s_levels": "The same sum, on ωB97X-D3(BJ)'s orbitals in that basis, with their binding energies from PySCF's G₀W₀ (density-fitted, by analytic continuation), and with no level moved. Each estimates a band of the photoelectron spectrum, without spin–orbit coupling, though beyond about 20 eV a real band often breaks up into satellites. Levels that DFT puts deeper than 40 eV only keep DFT's energies, and are marked so. A level's make-up is Löwdin's, in the free atoms' orbitals. Each spin has levels of its own, which only roughly stand for the ion's multiplets.", "dipole_and_polarisability": "ωB97M-V without its VV10 term, in PySCF, with all electrons in x2c-TZVPPall and diffuse functions. The polarisability is the electronic part alone, from the dipole in small static fields."}, "checks_against_measurements": ["On 1 measured peak cross section of a transition metal's compound, BEB on Hartree–Fock's levels is off by 0.30 Å² (2.0%), but that is too few to judge. BEB on G₀W₀'s levels is off by 9.7%.", "The rates, and the cross sections away from the peak, aren't checked.", "On 23 measured first photoelectron bands of transition metals' compounds (mostly closed shells), G₀W₀ is off by a mean of 0.25 eV (2.6%) and at most 0.7 eV, which passes the limit of 5% that was set beforehand. Their deeper levels aren't checked.", "On 16 measured polarisabilities (of hydrides, halides, three metallocenes and OsO4), ωB97M-V is off by a mean of 0.31 Å³ (3.6%), which passes the limit of 6% that was set beforehand, as do its trends. It had no case like this one, so this counts as unchecked."], "vertical_ionisation_energy_eV": {"ωB97M-V": 9.39, "PBE0-D3(BJ)": 9.27, "r²SCAN-D4": 9.0, "B2GP-PLYP-D3(BJ)": 9.34, "CCSD(T)": 9.39}, "Hartree–Fock_orbitals_[binding_eV,kinetic_eV,electrons]": [[11.3, 59.9, 1, "moved to the ionisation energy"], [11.6, 69.5, 2], [11.9, 70.8, 2], [12.2, 57.4, 1], [13.2, 60.0, 2], [13.7, 65.9, 1], [14.1, 61.5, 1], [14.5, 64.8, 1], [15.0, 76.5, 2], [16.1, 66.6, 1], [16.9, 54.3, 1], [17.4, 71.6, 1], [18.0, 62.4, 1], [18.3, 51.6, 1], [19.6, 58.1, 1], [34.4, 73.7, 3], [35.1, 72.7, 1], [62.5, 64.9, 1], [63.9, 65.9, 2], [69.0, 65.1, 2], [71.0, 65.9, 1], [101.6, 43.6, 1], [106.7, 43.3, 1], [558.3, 794.4, 4]], "BEB_cross_section_Å²": {"10 eV": 0.0297, "12 eV": 0.159, "15 eV": 0.851, "20 eV": 2.48, "30 eV": 5.04, "50 eV": 7.4, "70 eV": 8.18, "100 eV": 8.36, "200 eV": 7.22, "500 eV": 4.55, "1000 eV": 2.84}, "its_peak": {"eV": 92, "Å²": 8.38}, "BEB_rate_coefficient_for_Maxwellian_electrons_m³_per_s": {"kT = 2 eV": {"value": 1.4e-16, "with_the_methods'_highest_and_lowest_ionisation_energies": [1.4e-16, 1.5e-16]}, "kT = 3 eV": {"value": 1.2e-15, "with_the_methods'_highest_and_lowest_ionisation_energies": [1.2e-15, 1.3e-15]}, "kT = 5 eV": {"value": 8.8e-15, "with_the_methods'_highest_and_lowest_ionisation_energies": [8.8e-15, 9.1e-15]}, "kT = 10 eV": {"value": 5e-14, "with_the_methods'_highest_and_lowest_ionisation_energies": [5e-14, 5.1e-14]}}, "on_G₀W₀'s_levels": {"G₀W₀_levels_[binding_eV,kinetic_eV,electrons,make-up]": [[9.4, 74.6, 2, "100% Rh 4d"], [9.5, 61.7, 1, "41% Rh 4d, 35% O 2p"], [10.1, 77.0, 2, "50% O 2p, 43% Rh 4d"], [11.0, 58.3, 1, "97% O 2p"], [11.0, 75.8, 2, "100% Rh 4d"], [11.5, 58.2, 1, "85% O 2p"], [11.8, 60.0, 1, "79% O 2p"], [12.0, 61.5, 1, "98% O 2p"], [12.5, 58.8, 1, "75% O 2p, 21% Rh 4d"], [13.0, 63.6, 1, "78% O 2p"], [13.5, 66.3, 1, "49% O 2p, 48% Rh 4d"], [14.0, 64.3, 1, "55% Rh 4d, 43% O 2p"], [15.8, 57.0, 1, "75% O 2p"], [16.3, 57.5, 1, "70% O 2p"], [17.2, 54.1, 1, "67% O 2p"], [17.7, 56.7, 1, "61% O 2p, 24% Rh 4d"], [29.8, 74.2, 2, "76% O 2s"], [30.5, 75.2, 2, "76% O 2s"], [56.5, 65.6, 3, "99% Rh 4p", "DFT's"], [58.2, 65.5, 2, "100% Rh 4p", "DFT's"], [60.3, 65.7, 1, "98% Rh 4p", "DFT's"], [90.1, 43.9, 1, "99% Rh 4s", "DFT's"], [92.2, 44.0, 1, "99% Rh 4s", "DFT's"], [522.8, 793.9, 4, "100% O 1s", "DFT's"]], "BEB_cross_section_Å²": {"10 eV": 0.0758, "12 eV": 0.603, "15 eV": 1.93, "20 eV": 4.12, "30 eV": 7.07, "50 eV": 9.65, "70 eV": 10.4, "100 eV": 10.5, "200 eV": 8.82, "500 eV": 5.47, "1000 eV": 3.39}, "its_peak": {"eV": 85, "Å²": 10.5}, "BEB_rate_coefficient_for_Maxwellian_electrons_m³_per_s": {"kT = 2 eV": 3.2e-16, "kT = 3 eV": 2.5e-15, "kT = 5 eV": 1.5e-14, "kT = 10 eV": 7.4e-14}, "agreement": "Its first level, at 9.36 eV, is 1% below ωB97M-V's vertical ionisation energy without its spin–orbit shift. Its peak is 26% above that on Hartree–Fock's levels, and its rate at kT = 3 eV is 103% above theirs."}, "in_ωB97M-V": {"dipole_moment_D": 1.9, "mean_polarisability_Å³": 6.76}, "atoms_in_ωB97X-D3(BJ)_Å": "Rh 0.000 0.000 0.000; O -1.115 -1.205 -0.907; H -1.321 -2.101 -0.633; O 1.156 1.142 0.936; H 2.077 0.968 1.142", "run_times": ["ωB97X-D3(BJ) relaxations of a neutral species, with its vibrations, and its single points in four functionals and with spin–orbit coupling, and its ions at that structure, its Hartree–Fock orbitals and its dipole in small fields, in PySCF (5 atoms): 1,497 s on 4 vCPUs (Intel Xeon).", "ωB97X-D3(BJ) single points of a neutral and its cation, with the neutral's Hartree–Fock orbitals and G0W0 levels, in PySCF (5 atoms): 28 s on 4 vCPUs (AMD EPYC)."]}